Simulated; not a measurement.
{"formula": "C14H12N4O4", "space_group": "Pc", "property": "Bader charges", "method": {"name": "r²SCAN+rVV10, with Bader's analysis of the density", "program": "our DFT code", "known_error": "In our tests on over 100 crystals, our DFT code's and VASP's mean charges of an element differed by 0.01 e in the median, and by about 0.3 e at most, in perchlorates, where our DFT code's match a calculation with all the electrons."}, "notes": ["Sites are numbered by element in the order of the structure's list, and are given only where an element's atoms differ by 0.05 e or more.", "A Bader charge is not an oxidation state: in a salt it's usually smaller, and in an alloy it also counts how the atoms share the space.", "Our own script averages the atoms' charges, and gives any maximum of the density on a bond between two like atoms of a non-metal or metalloid to those atoms.", "The remaining notes are on the crystal's structure and ground state.", "In a crystal of molecules, the gap in r²SCAN+rVV10 was typically 35 to 45% narrower than by G₀W₀ in our tests."], "caution": "The crystal's structure or ground state is in some doubt; see the notes after the results.", "structure": {"cell": {"a": 4.629, "b": 14.818, "c": 9.883, "beta": 98.23}, "sites": [["C", "2a", 0, 0.0052, 0], ["C", "2a", 0.0648, 0.316, 0.1588], ["C", "2a", 0.1074, 0.4881, 0.6078], ["C", "2a", 0.1879, 0.18, 0.9613], ["C", "2a", 0.1906, 0.0208, 0.9079], ["C", "2a", 0.2882, 0.341, 0.5354], ["C", "2a", 0.2932, 0.4068, 0.6369], ["C", "2a", 0.2811, 0.1092, 0.8881], ["C", "2a", 0.4695, 0.2662, 0.556], ["C", "2a", 0.4825, 0.3972, 0.7594], ["C", "2a", 0.6604, 0.2573, 0.6778], ["C", "2a", 0.6662, 0.3229, 0.7789], ["C", "2a", 0.9025, 0.0767, 0.0742], ["C", "2a", 0.9975, 0.1662, 0.0577], ["H", "2a", 0.0736, 0.4917, 0.3171], ["H", "2a", 0.1385, 0.3489, 0.4413], ["H", "2a", 0.2612, 0.2477, 0.9439], ["H", "2a", 0.2701, 0.034, 0.3509], ["H", "2a", 0.4253, 0.1224, 0.8136], ["H", "2a", 0.4643, 0.2152, 0.477], ["H", "2a", 0.4965, 0.4484, 0.8385], ["H", "2a", 0.682, 0.3824, 0.1824], ["H", "2a", 0.7086, 0.2327, 0.1628], ["H", "2a", 0.8056, 0.1996, 0.6936], ["H", "2a", 0.8176, 0.3178, 0.8728], ["H", "2a", 0.9203, 0.0618, 0.517], ["O", "2a", 0.0266, 0.4838, 0.9909], ["O", "2a", 0.3274, 0.3216, 0.1532], ["O", "2a", 0.603, 0.1146, 0.2339], ["O", "2a", 0.6463, 0.0261, 0.6833], ["N", "2a", 0.0371, 0.4678, 0.2189], ["N", "2a", 0.7053, 0.0537, 0.169], ["N", "2a", 0.9036, 0.2387, 0.1278], ["N", "2a", 0.9046, 0.3848, 0.2025]], "relaxed_in": "r²SCAN+rVV10", "starting_structure": "a measured one from the Crystallography Open Database"}, "values": {"mean_charges_e": {"C": 0.29, "H": 0.19, "O": -0.89, "N": -0.69}, "charges_of_unlike_sites_e": {"C1": 0.01, "C2": 1.98, "C3": 1.5, "C4": -0.01, "C5": 0.0, "C6": -0.03, "C7": -0.03, "C8": -0.03, "C9": -0.03, "C10": -0.04, "C11": -0.04, "C12": -0.03, "C13": 0.28, "C14": 0.48, "H1": 0.53, "H2": 0.07, "H3": 0.09, "H4": 0.1, "H5": 0.1, "H6": 0.06, "H7": 0.08, "H8": 0.51, "H9": 0.51, "H10": 0.07, "H11": 0.06, "H12": 0.11, "O1": -1.25, "O2": -1.27, "O3": -0.53, "O4": -0.5, "N1": -0.89, "N2": 0.32, "N3": -1.32, "N4": -0.86}, "mean_basin_volumes_Å3": {"C": 10.1, "H": 5.5, "O": 16.8, "N": 11.3}}, "ground_state": {"method": "r²SCAN+rVV10", "program": "our DFT code", "energy_above_hull_meV_per_atom": 318, "magnetic_order": "none"}, "notes_on_the_results": {"notes": ["The basins leave out 5% of the cell, where the density is under 0.001 electrons per bohr³.", "The remaining notes are on the crystal's structure and ground state.", "The crystal's relaxation moved far from the starting structure."]}, "run_times": {"this_property": ["Our DFT code, r²SCAN+rVV10 single point with Bader charges (68 atoms, 56 k-points): 81 s on 16 vCPUs (Intel Xeon)."]}}